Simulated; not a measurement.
{"formula": "Ta6MnIn", "space_group": "Pm-3", "property": "optical response and colour of a metal", "method": {"name": "r²SCAN", "program": "dft", "known_error": "In our tests on 21 metals, its reflectance near 633 nm missed the measured one by 4 percentage points in the median, but by 19 to 28 in copper, TiN and AuAl₂, and in an earlier test by 38 in VN."}, "notes": ["The spectrum is that of independent particles, without local fields or spin–orbit coupling. The free electrons' damping isn't calculated, but taken as 0.1 eV. The transitions between bands are smeared by 0.1 eV, and their lifetimes, which would smooth peaks and dips, are left out.", "A reflectance is a flat surface's at normal incidence, and the colour is that of its mirror reflection in daylight. They and ε are means over polarisations. The film is free-standing and has that mean ε, and the sunlight is AM1.5G. The sphere is far smaller than the wavelength, and a value for a range is a mean over photon energy.", "These are the figures of the magnetic order that is given, and can change much with that order. The plasma energy and colour can be far off if the moments are false.", "The lowest plasmon is taken as the first energy at which ε₁ rises through zero with an ε₂ under 2, or under 5 if that zero is sharp. The strongest peak of energy loss can lie far higher. Over 8 eV ε₁ often grazes zero, so the plasmon can be many eV wide, and another zero could have counted. Its energy hasn't been tested against measurement.", "The remaining notes are on the crystal's structure and ground state.", "r²SCAN can give a metal moments that are too large, or that the real one lacks, and can choose the wrong order."], "values": {"unscreened_plasma_energy_of_free_electrons_eV": 3.27, "lowest_plasmon_eV": 19.92, "interband_onset_eV": null, "reflectance_percent": {"450 nm": 57, "550 nm": 63, "633 nm": 66, "650 nm": 65}, "permittivity_at_633_nm": {"ε1": -8.1, "ε2": 32}, "interband_ε2": {"0.5 eV": 85, "0.75 eV": 67, "1 eV": 58, "1.25 eV": 46, "1.5 eV": 42, "2 eV": 30, "3 eV": 14, "5 eV": 11}, "plasmonic_quality_−ε1/ε2_at_633_nm": 0.25, "colour_CIELAB": {"L*": 83, "a*": 1, "b*": 6, "C*": 6}, "sunlight_absorbed_by_an_opaque_piece_percent": 36, "daylight_through_a_10_nm_film_percent": 18, "absorption_of_a_small_sphere_in_water_um2_per_um3": {"400 to 700 nm": 14, "700 to 1350 nm": 3.3}, "mean_interband_ε2_from_800_to_2500_nm": 58}, "structure": {"cell": {"a": 5.223}, "sites": [["Ta", "6f", 0.2445, 0, 0.5], ["Mn", "1a", 0, 0, 0], ["In", "1b", 0.5, 0.5, 0.5]], "relaxed_in": "r²SCAN", "starting_structure": "a guess, made by putting other elements into a known structure and scaling its cell"}, "ground_state": {"method": "r²SCAN", "program": "dft", "energy_above_hull_meV_per_atom": 67, "magnetic_order": "ferrimagnetic"}, "notes_on_the_results": {"notes": ["The mean ε₁ first rises through zero at 0.39 eV, but with an ε₂ of 112 that is too damped to count as a plasmon. The lowest zero that is sharp, or has little loss, is the plasmon at 19.92 eV.", "The mean ε₂ of the transitions between bands is already over 1 at 0.3 eV, the lowest energy that is looked at, so no onset is given. A clear window, in which it stays under 1 just above the plasmon, is looked for only where the plasmon lies under 5 eV.", "The absorption of a small sphere of it in water has no strong, clear peak between 0.5 and 5 eV, but rises to 48 μm² per μm³ by 5 eV. The sphere's plasmon needs ε₁ near −3.5 and a small ε₂."]}, "run_times": {"this_property": ["r²SCAN single point with independent-particle optics (8 atoms, 686 k-points, 133 bands, k·p interpolation between the k-points, spin-polarised): 1.8 min on 4 vCPUs (AMD EPYC)."]}}